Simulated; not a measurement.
{"title": "Li dissolved in Ta₂C", "series": ["Guests in Ta₂C, between the sites", "Guests in Ta₂C, on the Ta site", "Li in conducting carbides, between the sites", "Li in conducting carbides, on a metal's site"], "method": "Plane-wave PAW DFT in our DFT code, in a neutral periodic cell of the ideal crystal, of fixed size, at 0 K, with no zero-point energy or spin–orbit coupling. The learned potential PET-OMat-S 1.0 proposed starting structures, and gives none of the values. r²SCAN relaxed them with quicker settings: a 2×2×2 k-mesh, a smearing of 0.2 eV, coarser grids, larger cores for a host's late metals, and plane waves that fade out around 390 eV. r²SCAN's energies are single points at those structures, on a 6×6×6 mesh (interpolated from a coarser one) with that cutoff at 390 eV and a search for lower electronic and magnetic states, and are extrapolated from a smearing of 0.1 eV to none. PBEsol, RPBE and optB86b-vdW gave single points on the coarse mesh, with spin only where r²SCAN has moments and with those structures stretched to each one's own lattice, and take r²SCAN's correction for the mesh. Tantalum has 13 valence electrons.", "definitions": "A solution energy is that of putting one guest atom in the crystal, and is positive where that costs energy. The guest comes from body-centred cubic Li. A removed host atom goes to a reservoir at either of two limits. Each is where the host meets that pure element (body-centred cubic Ta; diamond) or, if that comes first, where the other element's vacancies cost nothing. Each method has its own limits, which are named as in r²SCAN. These are outer bounds, which ignore antisites, the host's other compounds and any that the guest would form. A relaxation volume is by how much the defect would swell the crystal at a fixed shape (which the bulk modulus also assumes), from the cell's pressure. The strain energy is roughly what that swelling would take off the solution energy, and hasn't been taken off. A route's highest saddle includes the making of any vacancy, and so is its activation energy in equilibrium, along its easiest direction. Routes and sites that aren't listed aren't compared, and may be lower.", "known_errors": "These solution energies haven't been checked against measurements. Interstitials' barriers in compounds haven't been checked against measurements. In compounds, activation energies were on average 51% off the measured ones, and 9 of 10 were too high. That misses our mark for the values. In tests, a final mesh 1.6 times as dense moved 9 solution energies by 0.03 eV on average (0.9% of their size, and 0.06 eV at most). Cells of twice the size moved 15 solution energies by 0.05 eV on average (1.4% of their size, and 0.19 eV at most). VASP in our DFT code's place moved 9 solution energies by 0.01 eV on average (0.3% of their size, and 0.03 eV at most).", "host": {"name": "Ta₂C", "structure": "anti-CdI₂ type", "space_group": "P-3m1 (164)", "r²SCAN lattice constants, Å": [3.11, 3.11, 4.942], "r²SCAN bulk modulus, GPa": 270, "supercell": "108 sites, at least 11.85 Å from their images", "formation energy, eV per atom": {"r²SCAN": -0.73, "PBEsol": -0.67, "RPBE": -0.66, "optB86b-vdW": -0.66}, "r²SCAN mean Bader charges, e": {"Ta": 1.0, "C": -2.01}, "r²SCAN chemical potentials, in eV from the pure elements'": {"Ta-rich": {"Ta": 0.0, "C": -2.19}, "C-rich": {"Ta": -1.1, "C": 0.0}}}, "sites": {"on the Ta site": {"solution energy, eV": {"against pure Ta": {"r²SCAN": 2.92, "PBEsol": 3.12, "RPBE": 2.84, "optB86b-vdW": 2.98}, "Ta-rich": {"r²SCAN": 2.92, "PBEsol": 3.12, "RPBE": 2.84, "optB86b-vdW": 2.98}, "C-rich": {"r²SCAN": 1.83, "PBEsol": 2.12, "RPBE": 1.85, "optB86b-vdW": 1.98}}, "agreement": "r²SCAN, PBEsol, RPBE and optB86b-vdW put its value against pure Ta from 2.84 to 3.12 eV, a spread of 10% of r²SCAN's value.", "in r²SCAN": {"guest's nearest atoms' distances, Å": {"C": [2.22, 2.22, 2.22]}, "guest's moment, μB": 0.0, "relaxation volume, Å³": -1.3, "those distances in the perfect crystal, Å": {"C": [2.19, 2.19, 2.19]}, "guest's distance from the site, Å": 0.05, "largest move of a host atom, Å": 0.06, "strain energy of the fixed cell, eV": 0.0, "atoms around the guest (x y z from it, Å)": "C -1.60 -0.92 1.24; C 0.00 1.84 1.24; C 1.60 -0.92 1.24; Ta -1.52 0.88 2.43; Ta 0.00 -1.76 2.43; Ta 1.52 0.88 2.43; Ta -1.52 2.66 -0.05; Ta -3.06 -0.01 -0.05; Ta 1.54 -2.65 -0.05; Ta 3.06 -0.01 -0.05; Ta -1.54 -2.65 -0.05; Ta 1.52 2.66 -0.05; Ta 1.56 0.90 -2.49; Ta 0.00 -1.80 -2.49; Ta -1.56 0.90 -2.49"}}, "added, as an interstitial": {"solution energy, eV": {"r²SCAN": 3.72, "PBEsol": 3.49, "RPBE": 3.57, "optB86b-vdW": 3.52}, "agreement": "r²SCAN, PBEsol, RPBE and optB86b-vdW put it from 3.49 to 3.72 eV, a spread of 6% of r²SCAN's value.", "in r²SCAN": {"form": "The guest lies off the sites, 2.17 Å from the nearest.", "guest's nearest atoms' distances, Å": {"Ta": [2.29, 2.3, 2.3, 2.3, 2.3, 2.3], "C": [2.43, 2.43]}, "guest's Bader charge, e": 0.74, "guest's Bader volume, Å³": 2.2, "guest's moment, μB": 0.0, "relaxation volume, Å³": 9.0, "atoms around the guest (x y z from it, Å)": "Ta 1.64 0.95 1.29; Ta -1.64 0.95 1.29; Ta 0.00 -1.90 1.29; Ta 1.64 -0.95 -1.29; Ta -1.64 -0.95 -1.29; Ta 0.00 1.90 -1.29; C 0.00 0.00 2.43; C 0.00 0.00 -2.43", "strain energy of the fixed cell, eV": 0.05}}}, "compared": {"Ta-rich": {"lowest of these sites": {"r²SCAN": "Ta site", "PBEsol": "Ta site", "RPBE": "Ta site", "optB86b-vdW": "Ta site"}, "each route's highest saddle over the guest on its lowest site, eV": {"as an interstitial": {"r²SCAN": 3.35, "PBEsol": 2.98, "RPBE": 3.27, "optB86b-vdW": 3.07}, "by Ta vacancies": {"r²SCAN": 8.11, "PBEsol": 8.27, "RPBE": 7.68, "optB86b-vdW": 7.95}}, "lowest of these routes": {"r²SCAN": "as an interstitial", "PBEsol": "as an interstitial", "RPBE": "as an interstitial", "optB86b-vdW": "as an interstitial"}}, "C-rich": {"lowest of these sites": {"r²SCAN": "Ta site", "PBEsol": "Ta site", "RPBE": "Ta site", "optB86b-vdW": "Ta site"}, "each route's highest saddle over the guest on its lowest site, eV": {"as an interstitial": {"r²SCAN": 4.45, "PBEsol": 3.98, "RPBE": 4.26, "optB86b-vdW": 4.07}, "by Ta vacancies": {"r²SCAN": 7.01, "PBEsol": 7.27, "RPBE": 6.69, "optB86b-vdW": 6.96}}, "lowest of these routes": {"r²SCAN": "as an interstitial", "PBEsol": "as an interstitial", "RPBE": "as an interstitial", "optB86b-vdW": "as an interstitial"}}}, "run_times": ["r²SCAN relaxation of the perfect supercell, in our DFT code (108 atoms): 64 s on 16 vCPUs (AMD EPYC).", "r²SCAN single points at the full cutoff, on the fine mesh with a search for lower electronic states, and on the coarse mesh, in our DFT code, 5 runs (108 to 109 atoms): 468 to 1,039 s each on 16 vCPUs (AMD EPYC, Intel Xeon).", "single points in PBEsol, RPBE, optB86b-vdW, in our DFT code, 3 runs (108 to 109 atoms): 114 to 459 s each on 8 vCPUs (AMD EPYC, Intel Xeon).", "relaxations of a reference crystal or molecule in each functional, in our DFT code, 8 runs (1 to 8 atoms): 4 to 23 s each on 8 vCPUs (AMD EPYC).", "a search for single sites' forms with the learned potential PET-OMat-S 1.0, which only proposes structures (108 atoms): 58 s on 4 vCPUs (Intel Xeon).", "r²SCAN relaxations of one site, in our DFT code (108 atoms): 140 s on 8 vCPUs (AMD EPYC).", "a search for forms and paths with the learned potential PET-OMat-S 1.0, which only proposes structures (109 atoms): 1,208 s on 8 vCPUs (Intel Xeon).", "a stretch of the search for the lowest path, which is many r²SCAN relaxations and elastic bands, in our DFT code, 3 runs (109 atoms): 218 to 2,848 s each on 16 vCPUs (AMD EPYC, Intel Xeon)."]}